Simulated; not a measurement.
{"formula": "MgPt2In2", "space_group": "Pmmn", "property": "plasma frequency and Fermi velocity", "method": {"name": "r²SCAN", "program": "The DFT code and BoltzTraP2 26.3.1", "known_error": "In our tests on 28 metals, its plasma frequencies missed the measured ones by 13% in the median and were mostly too high, most of all in the magnets Fe and FeSn, at 1.7 and 2.6 times the measured."}, "notes": ["BoltzTraP2 interpolated the bands from 1210 irreducible k-points. The sums over the Fermi surface are at 300 K, without spin–orbit coupling. The plasma frequency is Drude's, unscreened. All electrons are taken to have one mean free path λ, which isn't calculated. Correlations that make electrons heavier are left out."], "structure": {"origin_choice": 2, "cell": {"a": 4.474, "b": 4.478, "c": 9.728}, "sites": [["Mg", "2a", 0.25, 0.25, 0.1705], ["Pt", "2b", 0.25, 0.75, 0.001], ["Pt", "2b", 0.25, 0.75, 0.3343], ["In", "2a", 0.25, 0.25, 0.4971], ["In", "2a", 0.25, 0.25, 0.8279]], "relaxed_in": "r²SCAN", "starting_structure": "a calculated one from the Alexandria database"}, "values": {"plasma_frequency_eV": 6.39, "rms_fermi_velocity_1e5_m_per_s": 8.79, "resistivity_times_mean_free_path_1e-16_ohm_m2": 11.0, "lowest_plasma_frequency_eV": 5.57, "highest_plasma_frequency_eV": 7.03, "resistivity_times_mean_free_path_along_best_axis_1e-16_ohm_m2": 9.21, "resistivity_times_mean_free_path_along_worst_axis_1e-16_ohm_m2": 15.2}, "ground_state": {"method": "r²SCAN", "program": "dft", "energy_above_hull_meV_per_atom": 47, "magnetic_order": "none"}, "notes_on_the_results": {"notes": ["The plasma frequency is 7.03 eV along a, 6.48 along b and 5.57 along c, with a root mean square of 6.39. On their own k-mesh, these sums have 0.39 states per eV and atom at the Fermi level.", "The resistivity times λ is 9.21 × 10⁻¹⁶ Ω m² along a, 10.3 along b and 15.2 along c, with a harmonic mean of 11.0."]}, "run_times": {"this_property": ["r²SCAN single point with band energies, 7 runs (10 atoms, 252 k-points): from 9 s (bands at 82 k-points) to 34 s (bands at 1,210 k-points) on 16 vCPUs (AMD EPYC), summing to 1.9 min.", "BoltzTraP2, band interpolation and Boltzmann transport, 4 runs (10 atoms, 8 bands): from 8 s (480 irreducible k-points) to 18 s (1,210 irreducible k-points) on 4 vCPUs (AMD EPYC), summing to 48 s.", "Together these used 34 vCPU-minutes."]}}